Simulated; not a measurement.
{"subject": "Diffusion of one W adatom on one layer of pseudomorphic Ru on Pt(111)", "series": ["Adatoms on one layer of pseudomorphic Ru on Pt(111), in which the adatom changes", "W adatoms on Pt(111), with a pseudomorphic cap beneath them, in which the cap changes"], "substrate": "The cell has Pt₄₈Ru₁₆ and one adatom, in 11.08 × 11.08 Å at 60°, and is 22.3 Å high. It was cut from the fcc crystal (a = 3.918 Å in PBEsol), with close-packed rows along x, and its lowest 32 atoms are held. The added element's arrangement is a chosen model, begun on the sites that continue the metal's own stacking, and wasn't compared with others, such as mixed, clustered or misfitted ones. The clean slab was relaxed in each semilocal method, also from one random shake, which found nothing lower by over 0.02 eV. No other reconstruction was tried, whatever the real face does.", "method": {"PBEsol": "Plane-wave PAW in the DFT code, with a cutoff of 420 eV (the middle of a smooth one), 3 × 3 k-points centred on Γ, Gaussian smearing of 0.15 eV extrapolated to zero, and a dipole correction. Sites and saddles were run without spin, unless a test of each found a lower magnetic state. Each site and saddle is converged to 0.03 eV/Å on DFT's own forces, and each saddle's DFT curvature along its path is negative or nearly zero, unless a doubt says otherwise. Forces had an SCF tolerance of 1e-6 eV an atom, which is looser than the default. Each energy had the default, and the program's search for lower electronic states. In a magnetic slab that search keeps the order of the slab's moments.", "r²SCAN+rVV10": "Converged in the same way at its own lattice constant (+0.2%), with a cutoff of 570 eV. Its points began at PBEsol's, and it had no search of its own for other sites or paths.", "RPBE": "Converged in the same way at its own lattice constant (+1.9%), with a cutoff of 420 eV. Its points began at PBEsol's, and it had no search of its own for other sites or paths.", "search": "The learned potential PET-MAD-S v1.6.0 and then PET-OMAD-S v1.0.0, corrected to this case's 53 PBEsol points, proposed the structures. From 12 unlike places it found 4 sites and traced 6 paths between sites, and 5 exchanges with one surface atom, of which DFT followed the lowest if it came within about 0.6 eV of the hops. Every energy here is DFT's, but which sites a saddle joins, and the stability of each point in other directions, rest on that corrected potential.", "left_out": "The energies have no zero-point or thermal part, and no spin–orbit coupling. The cell is neutral, and the surface has no defects but those named."}, "known_errors": ["No measurement on a strained, capped, alloyed or partly covered metal was compared. Against 87 measured barriers on flat faces, mostly of metals, r²SCAN+rVV10's median error is 26% (0.08 eV), more often too high than too low, which misses our mark of 20%. Between cases that share an adatom or a substrate and differ by over 0.1 eV, it has the right order in 169 of 186 pairs, with a mean error of 47% of the mean difference. The measurements have errors too, and those of different laboratories sometimes differ severalfold. On the 67 that all three have, the median errors are 25% in r²SCAN+rVV10, 26% in PBEsol and 19% in RPBE.", "Against 26 measured adsorption energies of metal atoms, nearly all on metals, r²SCAN+rVV10's median error is 26% (0.53 eV; always guessing the measured median gives 15%), and it binds too strongly in 21. That misses our mark of 10%.", "A harder search from other starts, begun on another potential, was made for 24 random cases of this sort. It changed none of 31 barriers by over 0.03 eV, and 2 more had a value in only one of the searches. Rearranged structures are only met by chance, and it met one over 0.1 eV below the usual search's lowest in 1 of those cases. In one its lowest site was 1.6 eV (20%) higher.", "In 15 random cases on flat metals, two more layers with a finer k-mesh and more vacuum changed barriers by a mean of 0.01 eV (2% of their mean size) and at most 0.03 eV, and adsorption energies by a mean of 0.04 eV (1% or less of their mean size) and at most 0.14 eV. In 1 case the larger cell gave no barrier. In one more the two cells' lowest sites were unlike structures, 2.8 eV apart.", "In 11 random cases on flat metals, a wider cell changed barriers by a mean of 0.01 eV (3% of their mean size) and at most 0.07 eV, and adsorption energies by a mean of 0.04 eV (1% of their mean size) and at most 0.11 eV. In one more the two cells' lowest sites were unlike structures, 1.1 eV apart."], "meanings": "An adsorption energy is from the clean slab and the free atom, and is negative where the atom binds. A barrier for hopping is the highest saddle on the lowest route that was found from the adatom's lowest site to a copy of it, less that site's energy. A structure counts as rearranged, and not as a site, if an atom of the slab has left its place, or if the adatom lies over 2 Å below where it would touch the slab from above (by covalent radii). In an exchange the adatom takes a surface atom's place, and that atom becomes the adatom. Its barrier also counts from the lowest site.", "doubts": ["Some of these results are doubtful; see the notes after them."], "energies_eV": {"barrier for hopping, in the easiest direction": {"PBEsol": 0.475, "r²SCAN+rVV10": 0.445, "RPBE": 0.433}, "barrier for exchange with a surface atom": {"PBEsol": 0.829, "r²SCAN+rVV10": 0.707, "RPBE": 0.55}, "adsorption energy": {"PBEsol": -8.617, "r²SCAN+rVV10": -7.81, "RPBE": -7.274}, "energy after an exchange, from the adatom's lowest site": {"PBEsol": -0.973}, "adsorption energy in the rearranged structure": {"PBEsol": -9.406}}, "agreement_between_methods": ["The barrier for hopping spans 0.042 eV among these 3 methods, or 9% of their mean size.", "The adsorption energy spans 1.343 eV among these 3 methods, or 17% of their mean size.", "Of the easiest hop and exchange, the easiest hop is lower in PBEsol, r²SCAN+rVV10 and RPBE.", "They agree on the sign of each energy that more than one of them gives."], "rates_per_second": {"about": "At 25, 100, 250 and 400 °C, for crossing one copy of that saddle from the site that its barrier counts from, by transition-state theory with no tunnelling or recrossing. The prefactors haven't been checked against measurements, and an error of 0.1 eV in a barrier changes a rate 49-fold at 25 °C and 5.6-fold at 400 °C.", "hopping, in the easiest direction": {"prefactor": "6.2e12, 7.8e12, 1.1e13, 1.4e13 (assumed to be kT/h, so these rates may be tenfold off or more)", "PBEsol": "5.8e4, 3.0e6, 2.9e8, 3.9e9", "r²SCAN+rVV10": "1.9e5, 7.6e6, 5.6e8, 6.5e9", "RPBE": "3.0e5, 1.1e7, 7.3e8, 8.0e9", "fastest_over_slowest": "5.1, 3.7, 2.5, 2.1"}, "exchange with a surface atom": {"prefactor": "6.2e12, 7.8e12, 1.1e13, 1.4e13 (assumed to be kT/h, so these rates may be tenfold off or more)", "PBEsol": "6.0e-2, 4.9e1, 1.1e5, 8.7e6", "r²SCAN+rVV10": "7.0e0, 2.2e3, 1.7e6, 7.1e7", "RPBE": "3.1e3, 2.9e5, 5.5e7, 1.1e9", "fastest_over_slowest": "5.2e4, 5.9e3, 4.9e2, 1.2e2"}}, "routes_in_PBEsol": {"barrier for hopping, in the easiest direction": "Routes of this height span the whole plane. On the corrected potential one of them has 4 moves, of 1.6, 1.6, 1.6 and 1.6 Å, and advances by (5.5, 0.0) Å.", "barrier for exchange with a surface atom": "On the corrected potential the Ru atom that is pushed out ends 2.8 Å from where the adatom was."}, "sites_and_saddles_in_PBEsol": {"lowest site": {"place": "an hcp hollow (above an atom of the second layer)", "nearest_neighbours_A": "3 Ru at 2.33", "height_over_the_clean_slab's_outermost_atom_A": 1.55, "most_displaced_atom_of_the_slab": "Ru, by 0.16 Å", "adatom's_Bader_charge_e": 0.57, "adatom's_Hirshfeld_moment_muB": 0.0, "change_in_the_work_function_eV": -0.6, "atoms_around_the_adatom_A": "W 0.00 0.00 0.00; Ru 1.56 0.90 -1.47; Ru -1.55 0.91 -1.48; Ru 0.01 -1.80 -1.48; Pt 0.01 0.01 -3.55; Ru -2.79 -1.61 -1.53; Ru -0.01 3.23 -1.53; Ru 2.79 -1.62 -1.53"}, "saddle of the hop": {"energy_over_the_lowest_site_eV": 0.475, "place": "a bridge", "nearest_neighbours_A": "2 Ru at 2.25", "height_over_the_clean_slab's_outermost_atom_A": 1.55, "most_displaced_atom_of_the_slab": "Ru, by 0.30 Å", "adatom's_Bader_charge_e": 0.51, "adatom's_Hirshfeld_moment_muB": 0.0, "change_in_the_work_function_eV": -0.6, "adatom's_rough_share_of_the_motion_along_the_path": 0.87, "atoms_around_the_adatom_A": "W 0.00 0.00 0.00; Ru -0.85 -1.42 -1.52; Ru 0.81 1.44 -1.52; Ru 2.04 -1.17 -1.41; Ru -2.17 1.25 -1.45; Pt -0.72 0.41 -3.54; Ru 3.47 1.22 -1.52; Ru 0.68 -3.62 -1.52; Ru -0.71 3.67 -1.55; Ru -3.53 -1.21 -1.56; Pt 0.63 -1.97 -3.63; Pt 2.02 0.44 -3.63"}, "saddle of the exchange": {"energy_over_the_lowest_site_eV": 0.829, "nearest_neighbours_A": "2 Ru at 2.33, 1 Ru at 2.34, 1 Pt at 2.64", "height_over_the_clean_slab's_outermost_atom_A": 0.73, "most_displaced_atom_of_the_slab": "Ru, by 1.29 Å, with its neighbours 1 W at 2.33, 2 Ru at 2.33 Å", "adatom's_Bader_charge_e": 0.74, "adatom's_Hirshfeld_moment_muB": 0.0, "change_in_the_work_function_eV": -0.11, "adatom's_rough_share_of_the_motion_along_the_path": 0.21, "atoms_around_the_adatom_A": "W 0.00 0.00 0.00; Ru -2.03 1.03 -0.48; Ru 0.48 -2.18 -0.67; Ru 2.10 0.80 -0.67; Pt 0.44 -0.17 -2.60; Ru -2.26 -1.88 -0.70; Ru 0.58 3.09 -0.69; Pt -0.89 2.18 -2.71; Pt -2.26 -0.21 -2.79; Ru 3.26 -1.79 -0.76; Pt -0.90 -2.60 -2.84; Ru -2.19 3.36 -0.61; Pt 1.86 2.23 -2.83"}, "end of the exchange": {"energy_over_the_lowest_site_eV": -0.973, "nearest_neighbours_A": "1 Ru at 2.37, 2 Pt at 2.62, 2 Ru at 2.65, 1 Pt at 2.68, 1 Ru at 2.82, 1 Ru at 2.83", "height_over_the_clean_slab's_outermost_atom_A": 0.08, "most_displaced_atom_of_the_slab": "Ru, by 2.27 Å, with its neighbours 2 Ru at 2.37, 1 W at 2.37 Å", "place": "in the place of the atom that it pushed out", "adatom's_Bader_charge_e": 0.95, "adatom's_Hirshfeld_moment_muB": 0.0, "change_in_the_work_function_eV": -0.36, "atoms_around_the_adatom_A": "W 0.00 0.00 0.00; Ru 1.60 -0.93 1.49; Pt -1.20 -0.90 -2.15; Pt 0.18 1.50 -2.15; Ru -1.25 2.33 -0.07; Ru -2.65 -0.08 -0.07; Pt 1.54 -0.89 -2.01; Ru -1.24 -2.53 -0.05; Ru 1.58 2.36 -0.05; Ru 3.16 0.05 -0.01; Ru 1.54 -2.76 -0.01; Pt -2.61 1.51 -2.18; Pt 0.15 -3.28 -2.18; Pt 2.92 1.51 -2.18"}, "other site 1": {"energy_over_the_lowest_site_eV": 0.003, "place": "an hcp hollow (above an atom of the second layer)", "nearest_neighbours_A": "3 Ru at 2.33", "height_over_the_clean_slab's_outermost_atom_A": 1.55, "most_displaced_atom_of_the_slab": "Ru, by 0.26 Å", "adatom's_Bader_charge_e": 0.57, "adatom's_Hirshfeld_moment_muB": 0.0, "change_in_the_work_function_eV": -0.59, "atoms_around_the_adatom_A": "W 0.00 0.00 0.00; Ru -1.56 0.90 -1.47; Ru 0.00 -1.80 -1.48; Ru 1.56 0.91 -1.47; Pt 0.00 0.00 -3.55; Ru 2.79 -1.61 -1.52; Ru 0.00 3.23 -1.53; Ru -2.79 -1.62 -1.53"}, "other site 2": {"energy_over_the_lowest_site_eV": 0.131, "place": "an fcc hollow (above no atom of the second layer)", "nearest_neighbours_A": "2 Ru at 2.31, 1 Ru at 2.32", "height_over_the_clean_slab's_outermost_atom_A": 1.56, "most_displaced_atom_of_the_slab": "Ru, by 0.25 Å", "adatom's_Bader_charge_e": 0.57, "adatom's_Hirshfeld_moment_muB": 0.0, "change_in_the_work_function_eV": -0.53, "atoms_around_the_adatom_A": "W 0.00 0.00 0.00; Ru 1.57 -0.91 -1.44; Ru -1.57 -0.91 -1.44; Ru 0.00 1.81 -1.44; Ru -2.83 1.63 -1.53; Ru 2.83 1.64 -1.53; Ru 0.00 -3.27 -1.53; Pt -1.36 0.79 -3.56; Pt 1.36 0.79 -3.56; Pt 0.00 -1.57 -3.56"}, "rearranged structure": {"energy_over_the_lowest_site_eV": -0.789, "nearest_neighbours_A": "1 Ru at 2.58, 1 Pt at 2.61, 2 Pt at 2.64, 1 Ru at 2.64, 1 Ru at 2.70, 1 Ru at 2.74, 1 Ru at 2.79, 1 Ru at 2.87", "height_over_the_clean_slab's_outermost_atom_A": 0.02, "most_displaced_atom_of_the_slab": "Ru, by 2.60 Å, with its neighbours 1 Ru at 2.36, 1 Ru at 2.55, 1 W at 2.58, 2 Pt at 2.62, 1 Pt at 2.75, 1 Ru at 2.83 Å", "adatom's_Bader_charge_e": 0.88, "adatom's_Hirshfeld_moment_muB": 0.0, "change_in_the_work_function_eV": -0.34, "atoms_around_the_adatom_A": "W 0.00 0.00 0.00; Ru 2.58 0.17 0.06; Pt -1.34 -0.76 -2.11; Pt 0.05 1.61 -2.09; Ru -1.29 -2.30 -0.01; Pt 1.42 -0.78 -2.09; Ru -1.35 2.34 -0.02; Ru -2.74 0.06 -0.01; Ru 1.41 -2.41 0.00; Ru 1.47 2.47 -0.01; Pt 0.04 -3.18 -2.10; Pt -2.73 1.63 -2.12; Pt 2.83 1.62 -2.11"}}, "clean_surface": {"work_function_eV": {"PBEsol": 5.38, "r²SCAN+rVV10": 5.28, "RPBE": 5.05}, "top_layer's_d_band_centre_from_the_Fermi_level_eV": {"PBEsol": {"Ru": -1.43}}, "largest_Hirshfeld_moment_of_an_atom_muB": {"PBEsol": 0.0, "r²SCAN+rVV10": 1.09, "RPBE": 0.0}}, "free_atom": {"moment_muB": {"PBEsol": 6.0, "r²SCAN+rVV10": 6.0, "RPBE": 6.0}, "note": "Each is that method's lowest state, while the real atom has 4 unpaired electrons (by ASE's table)."}, "notes_on_the_results": {"doubts": ["The search met a structure in which the atom has gone beneath the surface, or displaced or reacted with its atoms, and which is 0.79 eV lower in PBEsol. So any barriers are those of a metastable adatom, and the barrier to that structure, which wasn't calculated, may be lower.", "For the lowest site, saddle of the hop and other site 1, the program warned in r²SCAN+rVV10 that it couldn't confirm the electronic state as the lowest.", "The clean slab is magnetic in r²SCAN+rVV10 (up to 1.09 μB on an atom), but not in PBEsol and RPBE. That magnetism may be an error of the functional, which its values then carry."]}, "run_times": ["r²SCAN+rVV10 relaxation of a bulk metal in the DFT code (1 atoms): 10 s on 8 vCPUs (AMD EPYC).", "r²SCAN+rVV10 relaxation of a clean slab (64 atoms): 2,249 s on 16 vCPUs (AMD EPYC).", "PBEsol relaxation of a bulk metal in the DFT code (1 atoms): 7 s on 8 vCPUs (AMD EPYC).", "PBEsol relaxation of a clean slab, 2 runs (64 atoms): 178 to 237 s each on 16 vCPUs (AMD EPYC).", "search for sites and paths on the learned potential PET-MAD-S v1.6.0 (65 atoms): 434 s on 8 vCPUs (AMD EPYC).", "PBEsol single points that steer the search in the DFT code, 8 runs (65 atoms): 11 to 28 s each on one H100.", "search for sites and paths on the learned potential PET-OMAD-S v1.0.0, corrected to the DFT points so far, 4 runs (65 atoms): 221 to 318 s each on 8 vCPUs (AMD EPYC, Intel Xeon).", "PBEsol points that settle a minimum, and its search for lower states, in the DFT code, 5 runs (65 atoms): 34 to 40 s each on one H100.", "PBEsol points that settle a saddle, and its search for lower states, in the DFT code, 4 runs (65 atoms): 36 to 47 s each on one H100.", "PBEsol single point of a clean slab, with the search for lower states, in the DFT code (64 atoms): 404 s on 16 vCPUs (Intel Xeon 6975P-C).", "PBEsol states of a free atom in the DFT code (1 atoms): 13 s on 8 vCPUs (AMD EPYC).", "PBEsol single points for the adatom's vibrations in the DFT code, 2 runs (65 atoms): 21 s each on one H100.", "r²SCAN+rVV10 single point of a clean slab, with the search for lower states, in the DFT code (64 atoms): 749 s on 16 vCPUs (AMD EPYC).", "r²SCAN+rVV10 states of a free atom in the DFT code (1 atoms): 43 s on 8 vCPUs (AMD EPYC).", "r²SCAN+rVV10 points that settle a minimum, and its search for lower states, in the DFT code, 3 runs (65 atoms): 182 to 305 s each on one H100.", "r²SCAN+rVV10 points that settle a saddle, and its search for lower states, in the DFT code, 3 runs (65 atoms): 124 to 392 s each on one H100.", "RPBE relaxation of a bulk metal in the DFT code (1 atoms): 8 s on 8 vCPUs (AMD EPYC).", "RPBE relaxation of a clean slab, 2 runs (64 atoms): 132 to 281 s each on 16 vCPUs (AMD EPYC).", "RPBE single point of a clean slab, with the search for lower states, in the DFT code (64 atoms): 289 s on 16 vCPUs (AMD EPYC).", "RPBE states of a free atom in the DFT code (1 atoms): 13 s on 8 vCPUs (AMD EPYC).", "RPBE points that settle a minimum, and its search for lower states, in the DFT code, 3 runs (65 atoms): 43 to 52 s each on one H100.", "RPBE points that settle a saddle, and its search for lower states, in the DFT code, 3 runs (65 atoms): 41 to 67 s each on one H100."]}